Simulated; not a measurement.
{"formula": "CaV3Sb4", "space_group": "Fmmm", "property": "Mössbauer parameters", "of": {"nucleus": "121Sb"}, "method": {"name": "r²SCAN", "program": "dft", "known_error": "In our tests its isomer shifts missed 16 measured ones by 0.5 mm/s on average, and its quadrupole couplings missed 83 measured ones of various elements, three of them Sb's, by 10% in the median."}, "notes": ["The parameters are for atoms at rest. Velocities are for the γ ray of 37.13 keV. The coupling is eQVzz, for the ground level's tabulated quadrupole moment Q of −543 mb (Stone, IAEA, INDC(NDS)-0833, 2021). A site's number counts its element's sites in the structure's order.", "The hyperfine field rests on the calculated magnetic order, leaves out its orbital and dipolar parts, and isn't given as a value. At Sb in Pd₂MnSb it was 15% too large (Phys. Rev. C 13, OSTI 7362589).", "The isomer shift is against InSb, from the density at the nucleus by a straight line that is fitted to the measured shifts of 16 sites. In our tests that line put InSb itself at +0.47 mm/s, and not at zero. How well it ranks similar crystals hasn't been tested.", "Spin–orbit coupling is left out, which can move the gradients at and beside Sb. In our tests it moved some heavy elements' by next to nothing, and Bi's in Bi₂Se₃ by over half.", "The gradients are those of the magnetic state, whose order, uneven filling of the orbitals or slight distortion can give a site a gradient or an asymmetry that the structure's symmetry forbids.", "Where the asymmetry is near 1, the signs and Vzz's axis say little.", "The remaining notes are on the crystal's structure and ground state.", "r²SCAN can give a metal moments that are too large, or that the real one lacks, and can choose the wrong order.", "r²SCAN's large moments on V made several metals' volumes over 5% too large in our tests."], "caution": "Some of these results are doubtful; see the notes after them.", "values": {"sites": {"Sb1": {"isomer_shift_mm_per_s": 0.83, "quadrupole_coupling_mm_per_s": 8.17, "Vzz_1e21_V_per_m2": -18.6, "asymmetry": 0.78, "Vzz_axis": "along c", "contact_hyperfine_field_T": null}, "Sb2": {"isomer_shift_mm_per_s": 0.74, "quadrupole_coupling_mm_per_s": -4.47, "Vzz_1e21_V_per_m2": 10.2, "asymmetry": 0.82, "Vzz_axis": "along c (along its bonds to Ca and Sb)", "contact_hyperfine_field_T": null}, "Sb3": {"isomer_shift_mm_per_s": -0.25, "quadrupole_coupling_mm_per_s": 8.83, "Vzz_1e21_V_per_m2": 20.1, "asymmetry": 0.99, "contact_hyperfine_field_T": null}}, "mean_isomer_shift_mm_per_s": 0.27}, "structure": {"cell": {"a": 5.673, "b": 10.084, "c": 24.122}, "sites": [["Ca", "8i", 0, 0, 0.1954], ["V", "8i", 0, 0, 0.4127], ["V", "16j", 0.25, 0.25, 0.0928], ["Sb", "8h", 0, 0.328, 0], ["Sb", "8i", 0, 0, 0.0645], ["Sb", "16m", 0, 0.156, 0.3179]], "relaxed_in": "r²SCAN", "starting_structure": "a calculated one from the Open Quantum Materials Database"}, "ground_state": {"method": "r²SCAN", "program": "dft", "energy_above_hull_meV_per_atom": 56, "magnetic_order": "antiferromagnetic"}, "notes_on_the_results": {"notes": ["At Sb1 the calculation gives a contact hyperfine field of size 9.3 T.", "At Sb2 the calculation gives a contact hyperfine field of size 13.8 T.", "At Sb3 the asymmetry is so near 1 that the quadrupole coupling and Vzz have no sign.", "At Sb3 the calculation gives a contact hyperfine field of size 4.7 T.", "By Löwdin's projections, Sb1's valence shell holds 1.62 s and 3.62 p electrons, of which the p orbital along the axis of Vzz holds 1.32 electrons, and the two across it 1.15 each on average; Sb2's valence shell holds 1.65 s and 3.67 p electrons, of which the p orbital along the axis of Vzz holds 1.14 electrons, and the two across it 1.26 each on average; Sb3's valence shell holds 1.66 s and 3.70 p electrons, of which the p orbital along the axis of Vzz holds 1.10 electrons, and the two across it 1.30 each on average. These counts move charge from anions to cations, so they compare only between sites with like neighbours, and to about 0.03 electron. In our tests an imbalance of under 0.2 electron followed the gradient poorly. In a few test crystals an s electron was worth about −19 mm/s of shift, and a p electron +1.", "The remaining notes are on the crystal's structure and ground state.", "In its magnetic order, a distortion shifts atoms by up to 0.09 Å, which is averaged out in the structure that is given."]}, "run_times": {"this_property": ["r²SCAN single point with electric field gradients, 2 runs (32 atoms, spin-polarised): 3.5 min (80 k-points) and 4.5 min (162 k-points) on 16 vCPUs (AMD EPYC).", "r²SCAN single point (32 atoms, 160 k-points, spin-polarised): 6.3 min on 16 vCPUs (AMD EPYC).", "Together these used 3.8 vCPU-hours."]}}